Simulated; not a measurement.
{"formula": "Pu2H2I3Br", "space_group": "P3m1", "property": "refractive index and optical absorption", "method": {"name": "r²SCAN+rVV10 by independent particles, moved to HSE06's gap, without excitons, local fields, phonons or spin–orbit coupling", "program": "dft", "known_error": "We have no test on magnets, and in our tests on 54 other crystals with direct gaps over 1.2 eV, it missed the refractive index measured below the gap by 3% on average."}, "notes": ["Spin–orbit coupling, which is left out, splits a partly filled f shell, and may change the gap and this spectrum markedly.", "The onsets share the error of HSE06's gap. We have no test on such magnets, and in our tests on four magnetic dioxides of actinides HSE06 missed the measured gap by 0.3 eV on average.", "The remaining notes are on the crystal's structure and ground state.", "A partly filled 5f shell has several states in r²SCAN, and a calculation can end in one that is up to 0.1 eV per atom above the lowest, with another gap and another ranking of the magnetic orders.", "r²SCAN puts the filled 5f levels of plutonium too high and the empty ones too low, so the real gap may be much wider than r²SCAN's, as it was by 1.5 to 2 eV in our tests of three dioxides.", "With spin–orbit coupling a gap in r²SCAN+rVV10 is usually too narrow, so it needn't be nearer the real one than the gap without.", "r²SCAN+rVV10 can choose the wrong magnetic order, or give one to a crystal that really has none."], "caution": "Some of these results are doubtful; see the notes after them.", "values": {"refractive_index_at_long_wavelengths": 2.16, "electronic_permittivity": 4.65, "refractive_index_at_589_nm": 2.23, "refractive_index_at_589_nm_by_polarisation": {"across c": 2.25, "along c": 2.19}, "birefringence_at_long_wavelengths": 0.057, "birefringence_at_589_nm": 0.101, "abbe_number": 15, "onset_of_direct_absorption_at_1_per_μm_eV": 2.9, "onset_above_band_gap_eV": 0.14, "onset_of_direct_absorption_at_10_per_μm_eV": 3.01, "direct_absorption_at_589_nm_per_μm": 0, "efficiency_of_an_ideal_solar_cell_0.5_μm_thick_by_direct_absorption_percent": 4.9}, "structure": {"cell": {"a": 4.038, "c": 15.087}, "sites": [["Pu", "1a", 0, 0, 0], ["Pu", "1a", 0, 0, 0.4845], ["H", "1b", "1/3", "2/3", 0.487], ["H", "1c", "2/3", "1/3", 0.9999], ["I", "1b", "1/3", "2/3", 0.1431], ["I", "1b", "1/3", "2/3", 0.8568], ["I", "1c", "2/3", "1/3", 0.6283], ["Br", "1c", "2/3", "1/3", 0.3593]], "relaxed_in": "r²SCAN+rVV10", "starting_structure": "a calculated one from the Open Quantum Materials Database"}, "ground_state": {"method": "r²SCAN+rVV10", "program": "dft", "energy_above_hull_meV_per_atom": 2, "magnetic_order": "antiferromagnetic"}, "notes_on_the_results": {"notes": ["Every transition is moved up by 2.27 eV, which makes the least direct gap 2.90 eV, as in HSE06. The band gap in HSE06 is 2.76 eV, and without phonons nothing is absorbed between the two.", "The transition across r²SCAN+rVV10's least direct gap is forbidden or nearly so: its Kane energy 2|p|²/m is under 0.01 eV. No transition at that point up to 3.0 eV higher has a mean Kane energy of 1 eV.", "Some polarisation reaches 1 per μm at 2.90 eV, and at 3.07 eV all of them do, a spread of 0.17 eV. By axis, it is first reached at 2.90 eV across c and 3.07 eV along c.", "Up to 10 eV, the mean ε₂, smoothed by 0.1 eV, has peaks of 1.3 at 3.1 eV, 0.51 at 4.1 eV, 2.0 at 5.5 eV and 8.5 at 9.4 eV.", "Sunlight (AM1.5G) offers 3.5 mA/cm² above the band gap of 2.76 eV, of which a film 500 nm thick on a mirror, with no reflection at its front, absorbs 2.2 by direct transitions. With only the radiative loss of a perfect absorber with that gap, a film's efficiency would be 4.9%. That is as uncertain as the absorption near the edge.", "The shift exceeds the gap that it corrects, so the strength of the absorption near the edge is uncertain. Where that absorption is strong, the index is uncertain too, even at long wavelengths. In a magnet one shift for all transitions is crude, and those within an ion's own shell, which colour many such crystals, are missing. Its magnetic order, with its orbitals, has less symmetry than the given structure, and so adds to any difference between polarisations. Domains, or warmth, would average that part out. Local fields would lower the index and the absorption most for light polarised perpendicular to its layers. In our tests on four layered semiconductors, that index less the one within the layers was 0.2 to 0.6 too high, so a large birefringence may be half the real one, and a small one many times too small or of the wrong sign. With Pu, spin–orbit coupling could lower the edge by anything from almost nothing to about 1.2 eV, and no value from this spectrum is corrected for that. If p, d or f levels of Pu and I form a band edge, spin–orbit coupling mixes them, which can brighten a weak or forbidden transition, though not one that parity forbids, and can shrink the spread between polarisations. r²SCAN+rVV10 misplaces the f levels of Pu, so the transitions from or to them are unreliable.", "The order of its spins splits polarisations that the given structure makes alike, so the spread of the onsets is unsure, and the birefringence may owe something to that order.", "The remaining notes are on the crystal's structure and ground state.", "The ground state's moments on plutonium are the spins alone, without the orbital moments that spin–orbit coupling brings. The real moments on plutonium, and their order, may be quite different, or they may vanish.", "In its magnetic order, a distortion shifts atoms by up to 0.02 Å, which is averaged out in the structure that is given."]}, "run_times": {"this_property": ["HSE06 single point with band energies, 2 runs (16 atoms, 18 k-points, bands at 8 k-points, spin-polarised): 18 to 51 min each on 16 vCPUs (Intel Xeon).", "PBEsol+U single point, 2 runs (16 atoms, 8 k-points, spin-polarised): 15 s to 3.3 min each on 4 vCPUs (Intel Xeon).", "PBEsol+U search for the lowest filling of the orbitals (16 atoms, 8 k-points, spin-polarised, light settings): 11 min on 4 vCPUs (Intel Xeon).", "r²SCAN+rVV10 single point with independent-particle optics, 2 runs (16 atoms, 144 k-points, spin-polarised): 11 min (1 k-point for the optics, 73 empty bands) and 68 min (125 empty bands, k·p interpolation between the k-points) on 16 vCPUs (Intel Xeon).", "Together these used 41 vCPU-hours."]}}